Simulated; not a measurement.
{"formula": "FeSb2O6", "space_group": "P4_2/mnm", "property": "magnetic ground state among collinear orders", "method": {"name": "r²SCAN+U (U = 2.5 eV on Fe)", "program": "dft", "known_error": "On oxides and halides with a U in our tests, it told rightly whether a magnet has a net moment or is an antiferromagnet in 158 of 184, missed measured ordered moments by 0.3 μB on average, and gave an order to 10 of 11 that really have none. Its competing phases and elements may have used any of our builds. Put on one zero, their energies agreed within 0.13 meV per atom in nine of ten, but about one magnetic run in fifty ended in another state."}, "notes": ["The moments are spins alone, and a site's is that within a sphere whose radius is about 0.4 of its atom's shortest bond.", "The values with spin–orbit coupling rest on a further run, with no atom moved and the spins started along c. All the others leave it out."], "caution": "Some of these results are doubtful; see the notes after them.", "structure": {"cell": {"a": 4.688, "c": 9.388}, "sites": [["Fe", "2a", 0, 0, 0], ["Sb", "4e", 0, 0, 0.3322], ["O", "4f", 0.3119, 0.3119, 0], ["O", "8j", 0.2999, 0.2999, 0.3254]], "relaxed_in": "r²SCAN+U (U = 2.5 eV on Fe)", "starting_structure": "a calculated one from the Materials Project"}, "values": {"magnetic_order": "antiferromagnetic", "kind_of_order_is_decided_in_this_method": false, "net_moment_μB_per_formula_unit": 0.0, "site_moments_μB": {"Fe": [3.47, -3.47]}, "with_spin_orbit": {"sizes_of_spin_moments_μB": {"Fe": 3.47}}, "without_it_on_the_same_k_points": {"sizes_of_spin_moments_μB": {"Fe": 3.48}}, "list_of_orders": [{"order": "the ground state's order (spins opposed in half of the Fe–Fe pairs at 4.69 Å and half at 5.75 Å)", "energy_meV_per_magnetic_atom": -3.0}, {"order": "parallel spins", "energy_meV_per_magnetic_atom": 0}, {"order": "spins opposed in none of the Fe–Fe pairs at 4.69 Å and half at 5.75 Å", "energy_meV_per_magnetic_atom": 1.7}, {"order": "spins opposed in all of the Fe–Fe pairs at 4.69 Å and half at 5.75 Å", "energy_meV_per_magnetic_atom": 1.9}]}, "ground_state": {"method": "r²SCAN+U", "program": "dft", "energy_above_hull_meV_per_atom": 0}, "notes_on_the_results": {"notes": ["By their coarse meshes of k-points, the list's energies can be several meV off.", "In r²SCAN the crystal comes out ferromagnetic instead.", "The magnetic order is undecided, since the lowest states are too close to rank with confidence. One of them has a net moment of 4.0 μB per formula unit, and the values are for another. Spins are opposed in half of the Fe–Fe pairs at 4.69 Å and in half at 5.75 Å. The spins form (100) layers 2.3 Å apart, two up and two down.", "This is the lowest state found from six collinear starts. The list's distances and energies, per Fe, are from rougher runs with fewer k-points, on the structure relaxed from parallel spins. With the full k-points, and relaxed only where that promised a gain, this state lies 3.5 meV per Fe below parallel spins. Relaxing this order promised next to no gain, so its structure is the one to which the parallel start relaxed. The list leaves out further states, from +3.1 up.", "The electrons with a U may settle in several states, and this is the lowest that a search found in this cell.", "The crystal comes out as a metal with its U, which suits insulators: a U favours moments, and an order of charges or orbitals that would open a gap can be missed."]}}